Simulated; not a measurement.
{"material": "amorphous La₄₆Hf₃₇Zr₁₇ oxide", "nominal_atomic_percent": {"Hf": 13.36, "La": 16.61, "O": 63.9, "Zr": 6.14}, "how_its_cells_were_made": "The learned potential PET-MAD-S 1.6 cooled 6 melts of about 97 atoms (starting temperature 3900 to 4500 K) at 86 to 99 K/ps, with its pressure corrected to DFT's, to 45% of their starting temperature, and then to 300 K in a few ps. VASP, in r²SCAN+rVV10 without spin, then relaxed each glass's atoms and volume at 0 K. Springs kept the hot anions from pairing. So fast a quench leaves more disorder than a real glass has, and the composition may really crystallise or unmix.", "cells": 6, "density": {"method": "The volume that VASP's r²SCAN+rVV10 gave after the learned potential's quench.", "known_error": "It was 4% from the measured density (root mean square) in 45 oxide glasses and dense films.", "g_per_cm3": 7.27}, "thermal_conductivity": {"method": "Calculated by the harmonic theory of Allen and Feldman, in r²SCAN+rVV10 without spin, by our plane-wave PAW DFT code. That relaxed each cell's atoms again at its volume, to 0.003 eV/Å, and found its force constants by perturbation theory, at 500 eV and Γ. They were interpolated to 4×4×4 wavevectors, with the long-ranged forces of the Born charges. A mode's diffusivity sums its couplings to the others by the heat flux, and we gave that sum's delta function a Gaussian's standard deviation of 0.97 to 1 meV, which is four spacings of the lower half of the modes. The modes have Bose–Einstein statistics, and the structure is frozen at every temperature. Anharmonicity, the long free paths of sound waves, any electrons' heat and a film's interfaces are left out.", "known_error": "It usually reads low, and it failed its check on films. For about 55 bulk oxide glasses at room temperature, it gave a median 0.8 of the measured value, and 0.65 to 1.1 for eight in ten. About a quarter of those were measured as diffusivities, which we multiplied by our own heat capacities. For 19 oxide and nitride films the median was 0.8 too, but that range was 0.5 to 1.6, and it predicted the changes between one laboratory's films no better than assuming none. In–Zn and In–Ga–Zn oxides read 0.45 to 0.75, and no oxide of Hf or Zr could be checked. Other temperatures are nearly unchecked, and the cold values can be much lower still, as Si₃N₄'s was at 100 K.", "numerical_tests": "In tests on three to fourteen oxide cells each, other k-points, a higher cutoff or HSE06 moved the value at 300 K by under 2%. Twice the atoms moved Al₂O₃'s by 2%, and SiO₂'s by −1 ± 8%. VASP's force constants, with our own sum, agreed within 3% in two cells.", "cautions": ["Some of these results are doubtful; see the notes after them."], "at_300_k_w_per_m_k": 0.78, "its_standard_error_over_the_cells": 0.01, "by_cell_at_300_k_w_per_m_k": {"1": 0.779, "2": 0.787, "3": 0.759, "4": 0.736, "5": 0.812, "6": 0.805}, "thermal_diffusivity_at_300_k_mm2_per_s": 0.337, "by_temperature_w_per_m_k": {"100 K": 0.414, "150 K": 0.559, "200 K": 0.662, "250 K": 0.732, "300 K": 0.78, "400 K": 0.838, "500 K": 0.869, "600 K": 0.887}, "notes_on_the_results": {"cautions": ["In cell 6, the Bragg reflections are near or over our limit for a glass, so there may be some crystalline order.", "In cell 1, some interpolated modes away from Γ are imaginary, and are left out."]}}, "minimum_thermal_conductivity": {"method": "Cahill and Pohl's formula, for comparison, with the speeds of sound from Voigt's averages of VASP's r²SCAN+rVV10 elastic constants. For those a learned potential proposed how the ions follow a strain.", "known_error": "For about 75 oxides and nitrides, the value at 300 K was a median 1.0 times the measured one, and 0.7 to 1.6 for eight in ten. Such cells' Young's moduli average about a fifth under the measured ones, so the speeds are probably a tenth low.", "longitudinal_and_transverse_speeds_km_per_s": [4.81, 2.46], "at_300_k_w_per_m_k": 0.83, "at_high_temperature_w_per_m_k": 0.92}, "thermodynamics": {"method": "Our harmonic sums over the same r²SCAN+rVV10 modes of our DFT code, at constant volume.", "known_error": "They weren't checked against measurements. They leave out anharmonicity, expansion, the glass transition and the configurational entropy.", "heat_capacity_j_per_g_k": {"100 K": 0.146, "150 K": 0.212, "200 K": 0.261, "250 K": 0.295, "300 K": 0.319, "400 K": 0.348, "500 K": 0.364, "600 K": 0.373}, "vibrational_entropy_at_300_k_j_per_k_and_mole_of_atoms": 22.7, "zero_point_energy_mev_per_atom": 59.2}, "vibrations": {"method": "Our sums over the same harmonic r²SCAN+rVV10 modes and Allen–Feldman diffusivities of our DFT code, with the cells pooled. A participation ratio is 1 where all atoms share a mode's energy equally.", "known_error": "They weren't checked against measurements. In four cells of various glasses, VASP's wavenumbers agreed within about 5 cm⁻¹ (root mean square). So small a cell describes the lowest band poorly, and overstates a localised mode's participation ratio.", "columns": ["per cent of the modes", "their mean diffusivity in mm²/s", "per cent of the conductivity at 300 K", "their mean participation ratio at Γ", "per cent of the infrared intensity at Γ, by the Born charges of every cell"], "by_wavenumber_per_cm": {"0 to 50": [2.3, 0.773, 6.4, 0.17, 0.2], "50 to 100": [9.9, 0.467, 17.0, 0.25, 1.4], "100 to 150": [11.7, 0.395, 16.6, 0.28, 2.7], "150 to 200": [10.1, 0.319, 11.2, 0.36, 6.4], "200 to 250": [8.9, 0.251, 7.5, 0.38, 9.6], "250 to 300": [8.5, 0.269, 7.4, 0.36, 18.1], "300 to 350": [7.9, 0.304, 7.3, 0.35, 18.1], "350 to 400": [7.5, 0.317, 6.7, 0.34, 13.1], "400 to 450": [7.2, 0.298, 5.7, 0.33, 8.5], "450 to 500": [6.6, 0.293, 4.7, 0.29, 6.9], "500 to 550": [5.7, 0.291, 3.7, 0.29, 5.5], "550 to 600": [4.7, 0.28, 2.7, 0.27, 4.2], "600 to 650": [2.5, 0.286, 1.3, 0.23, 2.2], "650 to 700": [2.9, 0.206, 1.0, 0.2, 1.1], "700 to 750": [2.3, 0.136, 0.5, 0.15, 1.1], "750 to 800": [1.1, 0.052, 0.1, 0.08, 0.6], "800 to 850": [0.2, 0.016, 0.0, 0.03, 0.2]}}, "dielectric_response": {"method": "Perturbation theory in r²SCAN+rVV10 by our DFT code, on a shifted 2×2×2 mesh, with the ions' part from the harmonic modes at Γ. One soft mode can dominate that part in a cell, so these are medians over every cell.", "known_error": "These weren't themselves checked against measurements. In 356 oxide cells both constants were a median 2% above those of a method in VASP, whose static constant erred by about 25% against measured oxides. That one was 1.6 to 1.8 times too high for five of nine films with much La or Zr, and only 0.4 to 0.6 of the four highest measured constants, those of Nb₂O₅, SrTa₂O₆, LaLuO₃ and a bismuth borate.", "electronic_dielectric_constant": 4.37, "static_dielectric_constant": 24.6, "mean_born_charges_e": {"Hf": 4.89, "La": 4.21, "O": -2.59, "Zr": 4.93}}, "run_times": ["r²SCAN+rVV10 relaxation, perturbation theory with a field and Allen–Feldman sums in our DFT code, 6 runs (97 atoms): 644 to 812 s each on 16 vCPUs (AMD EPYC)."]}